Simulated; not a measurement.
{"formula": "SrSnO3", "space_group": "I4/mcm", "property": "point defect", "of": {"defect": "Li on Sr's site"}, "method": {"name": "DD-RSH-CAM supercell at one k-point, with the atoms held where r²SCAN left them after a search in PBEsol, and corrected for its size", "program": "VASP 6.6.1, with our DFT code for the band gap and the permittivities, and pydefect 0.10.1 for the correction", "known_error": "Four deep acceptors' levels were 0.4 to 1.2 eV deeper than measured."}, "notes": ["Charges from +1 to −1 were calculated, in a supercell of 60 atoms whose images lie 9.9 Å apart. There, at one mean-value k-point, away from Γ, VASP relaxed eight defect structures with PBEsol, and then, with r²SCAN, the best at each charge that the defect held. A relaxation stops, often at its first step in the second functional, once it is predicted to gain under 4 meV more in the first or 8 meV in the second, and that gain is counted. One that runs out of steps may have up to 50 meV left. The size correction (after Kumagai and Oba) uses a static permittivity of 15.2 to 18.8 by axis.", "VASP then ran DD-RSH-CAM on three of the defect's structures and on the perfect cell, with the atoms held. Those are the states that were stable in r²SCAN or might become so, and the hybrid hasn't tested any other charge. The valence-band top is the perfect cell's highest level, moved by r²SCAN's step from its k-point to the true top, and the gap of 4.8 eV is DD-RSH-CAM's by our DFT code. These values leave out spin–orbit coupling, which hardly changes the ground state's gap. DD-RSH-CAM's share of exact exchange falls from 100% at short range to 25% at long range, which is the inverse of the crystal's electronic permittivity, and is half way between at 0.3 Å.", "The remaining notes are on the crystal's structure and ground state.", "A real form can lie above another if it is made at high pressure or temperature. DFT can also misrank two forms, as r²SCAN puts rutile above anatase, and hcp Co above bcc.", "The gap in r²SCAN is typically 20 to 30% too narrow, by our tests."], "caution": "Some of these results are doubtful; see the notes after them.", "values": {"host_band_gap_eV": 4.81, "stable_charges": [1, 0, -1], "transition_levels": [{"charges": "+1/0", "above_valence_band_eV": 1.32, "below_conduction_band_eV": 3.5}, {"charges": "0/-1", "above_valence_band_eV": 1.84, "below_conduction_band_eV": 2.97}]}, "structure": {"cell": {"a": 5.675, "c": 8.225}, "sites": [["Sr", "4b", 0, 0.5, 0.25], ["Sn", "4c", 0, 0, 0], ["O", "4a", 0, 0, 0.25], ["O", "8h", 0.1979, 0.6979, 0]], "relaxed_in": "r²SCAN", "starting_structure": "a calculated one from the Materials Project"}, "ground_state": {"method": "r²SCAN", "program": "our DFT code", "energy_above_hull_meV_per_atom": 7, "magnetic_order": "none"}, "notes_on_the_results": {"notes": ["As the Fermi level rises through the gap, the defect's charge goes from +1 to 0, then −1. (+1/0) lies 1.32 eV above the valence-band top and 3.50 eV below the conduction-band bottom. (0/−1) lies 1.84 eV above the valence-band top and 2.97 eV below the conduction-band bottom.", "Counting from the valence-band top, the study from r²SCAN's energies, in HSE06's gap of 3.5 eV, has (+1/0) unsettled at 0.13 eV; (0/−1) at 0.99 eV. That puts (0/−1) 2.49 eV below HSE06's conduction-band bottom. That study's energy at a charge of 0 isn't plain r²SCAN's, whose self-interaction tends to spread a carrier. The trapped hole's energy is taken from its orbital, as calculated in the same structure without that carrier.", "At a charge of −1, it has 4 O at 2.01 to 2.86 Å, where Sr had 8 O at 2.60 to 2.84 Å (of which 4 O are now 3.02 to 3.44 Å away), and lies 0.6 Å off the site. At a charge of 0, with one unpaired electron and 84% of the atoms' spin on one O, it has 4 O at 1.97 to 2.70 Å, where Sr had 8 O at 2.60 to 2.84 Å (of which 4 O are now 3.44 to 3.53 Å away), and lies 0.9 Å off the site. At a charge of +1, it has 6 O at 2.06 to 3.02 Å, where Sr had 8 O at 2.60 to 2.84 Å (of which 2 O are now 3.39 to 3.45 Å away), and lies 0.7 Å off the site, and one O atom has moved 1.4 Å off its site.", "At a charge of +1, DD-RSH-CAM leaves a force of 1.2 eV/Å, net of any in the perfect cell, on an atom, so that state might gain up to some tenths of an eV by relaxing. With self-interaction taken out, the study in r²SCAN traps a hole 0.99 eV from the valence-band top, at a charge of 0. Methods can differ by half an eV or more on such a carrier, even on one structure.", "Places off the site weren't searched at a charge of −1, and so small an ion may lie lower at one. This Li has no valence electron left to give once the defect's charge is −1, so at +1 the further holes are on the host's atoms, some of which may have formed a new bond. Only the nearest neighbours are listed, so longer bonds may be left out.", "In the study in r²SCAN, the last hole at a charge of +1 is bound hardly more deeply, if at all, than one that traps itself in the perfect crystal, which gains 0.48 eV with its self-interaction avoided. So it may belong or pass to the host, and that charge may not be stable. In our tests on nine oxides of Zn, Cd or main-group metals, DD-RSH-CAM's gap was always wider than the measured one, by 0.7 eV on average. So this gap may be too wide, and levels may lie nearer one edge or both than is given.", "The remaining notes are on the crystal's structure and ground state.", "The crystal lies 7 meV per atom above another structure of this formula, a measured one (COD 9014162) in space group Pnma."]}, "run_times": {"this_property": ["Our DFT code, r²SCAN DFPT permittivity and Born charges with their ground state (10 atoms, 5×5×5 k-mesh, further k-points of its own for the field's response): 8 s on 16 vCPUs (AMD EPYC).", "Our DFT code, RPA@r²SCAN dielectric matrix at one q-point with its ground state (10 atoms, 4 k-points, 1,189 empty bands, 150 eV screening cutoff): 12 s on 16 vCPUs (AMD EPYC).", "Our DFT code, DD-RSH-CAM single point (10 atoms, 75 k-points): 19 s on 16 vCPUs (AMD EPYC).", "Our DFT code, DD-RSH-CAM's screened stand-in single point with band energies (10 atoms, 75 k-points, bands at 3 k-points): 32 s on 16 vCPUs (AMD EPYC).", "Our DFT code, HSE06 single point with band energies (10 atoms, 75 k-points, bands at 3 k-points): 27 s on 16 vCPUs (AMD EPYC).", "Our DFT code, r²SCAN single point with band energies (10 atoms, 5×5×5 k-mesh, bands at 4 k-points): 6 s on 4 vCPUs (AMD EPYC).", "Our DFT code, r²SCAN DFPT Γ-point phonons, permittivity and Born charges with their ground state (10 atoms, 5×5×5 k-mesh, further k-points of its own for the field's response): 19 s on 16 vCPUs (AMD EPYC).", "pydefect, finite-size charge corrections, 20 runs: 2 to 4 s each on 4 vCPUs, summing to 51 s.", "Its runs, timed or not, include those on the perfect crystal, and the semilocal search for the defect's structures."]}}